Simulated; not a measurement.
{"formula": "Co3Ni12Rh", "space_group": "P4/mmm", "property": "relaxed structure and formation energy", "method": {"name": "r²SCAN", "program": "dft", "known_error": "On magnetic metals in our tests, it missed measured formation enthalpies by 0.08 eV per atom and volumes by 2% on average. Its competing phases and elements may have used any of our builds. Put on one zero, their energies agreed within 0.13 meV per atom in nine of ten, but about one magnetic run in fifty ended in another state."}, "notes": ["A learned potential took the relaxation's first steps, and DFT finished it. No distortion of lower symmetry was looked for, except any that an order of spins or orbitals brings, so the crystal may be unstable against one.", "The hull is built from a list of measured and predicted phases of these elements, in the same method. Most of those were relaxed by a learned potential and then loosely by DFT, which in a few left the potential's cell as it was.", "In our tests the cohesive energies of 22 transition metals missed by 0.4 eV per atom on average, and a compound carries its elements' errors in proportion.", "The states at the Fermi level are averaged over about 0.1 eV.", "A label such as Co1 counts that element's sites, in the structure's order.", "The formation energy is relative to ferromagnetic fcc Co (lower in r²SCAN than its usual form), ferromagnetic fcc Ni and fcc Rh.", "Our list of phases has no other structure of this formula, so none was compared.", "r²SCAN puts the magnetic metals Cr, Fe and Co too low in energy beside many of their compounds, so one that has been made can seem unstable, most of all where that element is among its competing phases. In our tests, the formation energies of CoSb, Co₂P, Zr₂Co, HfCo₂, FeGe, FeSi and Cr₃Si lay about 0.1 to 0.2 eV per atom above measured ones, but those of Pt's alloys with Cr or Fe (CrPt₃, FePt, FePt₃ and Fe₃Pt) lay about as far below.", "The calculation leaves out spin–orbit coupling, which is strong on Rh, and can change or remove the moments, and with them the order and any gap.", "r²SCAN can give a metal moments that are too large, or that the real one lacks, and can choose the wrong order."], "values": {"formation_energy_eV_per_atom": 0.012, "energy_above_hull_meV_per_atom": 23, "cohesive_energy_eV_per_atom": 4.7, "band_gap_eV": 0.0, "states_at_fermi_level_per_eV_per_atom": 1.03, "unenhanced_sommerfeld_coefficient_mJ_per_K2_per_mol_of_atoms": 2.44, "density_g_per_cm3": 9.4, "volume_Å3_per_atom": 10.87, "magnetic_order": "ferromagnetic", "kind_of_order_is_decided_in_this_method": true, "net_moment_μB_per_formula_unit": 15.79, "dimensions_of_bonding": 3, "is_polar": false, "nearest_neighbours_Å": {"Co–Ni": 2.45, "Ni–Ni": 2.45, "Ni–Rh": 2.51}, "neighbours": {"Co1 and Co2": "12 Ni at 2.45 to 2.51 Å [cuboctahedron]", "Ni1 and Ni3": "8 Ni at 2.45 to 2.46 Å and 4 Co at 2.51 Å [cuboctahedron]", "Ni2": "4 Rh at 2.51 Å and 8 Ni at 2.54 Å [cuboctahedron]", "Ni4": "4 Co at 2.45 Å and 8 Ni (2 at 2.45, 2 at 2.46 and 4 at 2.51 Å) [cuboctahedron]", "Ni5": "8 Ni (2 at 2.45, 4 at 2.51 and 2 at 2.54 Å), 2 Co at 2.45 Å and 2 Rh at 2.54 Å [cuboctahedron]", "Rh": "12 Ni (4 at 2.51 and 8 at 2.54 Å) [cuboctahedron]"}, "shortest_distances_of_other_pairs_Å": {"Co–Co": 3.38, "Co–Rh": 3.5, "Rh–Rh": 3.55}, "lowest_mixture_of_other_formulas": [{"formula": "CoNi8", "space_group": "I4/mmm", "share_of_atoms": 0.817, "formation_energy_eV_per_atom": -0.007, "structure_is_from": "Alexandria"}, {"formula": "Co7Rh6", "space_group": "R-3m", "share_of_atoms": 0.135, "formation_energy_eV_per_atom": -0.029, "structure_is_from": "our own calculations"}, {"formula": "CoNi", "space_group": "Pmma", "share_of_atoms": 0.048, "formation_energy_eV_per_atom": -0.024, "structure_is_from": "our own calculations"}], "energy_above_that_mixture_meV_per_atom": 23}, "structure": {"cell": {"a": 3.553, "c": 13.769}, "sites": [["Co", "1a", 0, 0, 0], ["Co", "2g", 0, 0, 0.2456], ["Ni", "1c", 0.5, 0.5, 0], ["Ni", "1d", 0.5, 0.5, 0.5], ["Ni", "2h", 0.5, 0.5, 0.2459], ["Ni", "4i", 0, 0.5, 0.1229], ["Ni", "4i", 0, 0.5, 0.368], ["Rh", "1b", 0, 0, 0.5]], "relaxed_in": "r²SCAN", "before_relaxation": {"source": "a calculated one from the Alexandria database", "space_group": "P4/mmm", "cell": {"a": 3.541, "c": 14.174}, "sites": [["Co", "1a", 0, 0, 0], ["Co", "2g", 0, 0, 0.2463], ["Ni", "1c", 0.5, 0.5, 0], ["Ni", "1d", 0.5, 0.5, 0.5], ["Ni", "2h", 0.5, 0.5, 0.2461], ["Ni", "4i", 0, 0.5, 0.1229], ["Ni", "4i", 0, 0.5, 0.3684], ["Rh", "1b", 0, 0, 0.5]]}}, "run_times": {"relaxation_and_ground_state": ["The learned potential PET-OMat, first guess at the structure, which DFT may not use (16 atoms): 7 s on 4 vCPUs (AMD EPYC).", "r²SCAN single point, 28 runs (16 atoms): from 13 s (50 k-points, spin-polarised) to 50 s (196 k-points, spin-polarised, light settings) on 4 vCPUs (Intel Xeon), summing to 15 min.", "r²SCAN single point, 5 runs (spin-polarised): from 20 s (32 atoms, 98 k-points, light settings) to 2.6 min (32 atoms, 676 k-points) on 16 vCPUs, summing to 6.2 min.", "r²SCAN relaxation, 4 runs (spin-polarised): from 35 s (16 atoms, 256 k-points, 6 steps) to 4.0 min (32 atoms, 128 k-points, 7 steps) on 16 vCPUs, summing to 6.0 min.", "r²SCAN single point, with its SCF unconverged, 2 runs (16 atoms, 196 k-points, spin-polarised, light settings): 3.8 to 4.3 min each on 4 vCPUs (Intel Xeon).", "r²SCAN single point, 22 runs (spin-polarised, light settings): from 43 s to 36 min (both of those: 32 atoms, 100 k-points) on 16 vCPUs, summing to 1.9 h.", "r²SCAN single point (32 atoms, 100 k-points, spin-polarised, light settings): 9.1 min on 32 vCPUs (Intel Xeon).", "r²SCAN single point with band energies (16 atoms, 1,352 k-points, bands at 141 k-points, spin-polarised): 1.8 min on 16 vCPUs (Intel Xeon).", "Together these used 40 vCPU-hours."]}}